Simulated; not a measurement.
{"formula": "Yb2CoRhO6", "space_group": "C2/m", "property": "refractive index and optical absorption", "method": {"name": "r²SCAN+U by independent particles, moved to HSE06's gap, without excitons, local fields, phonons or spin–orbit coupling", "program": "dft", "known_error": "We have no test on compounds of ytterbium, and in our tests on 54 other crystals with direct gaps over 1.2 eV, it missed the refractive index measured below the gap by 3% on average."}, "notes": ["Spin–orbit coupling, which is left out, splits a partly filled f shell, and may change the gap and this spectrum markedly.", "The onsets share the error of HSE06's gap. We have no test on such magnets, and in our tests on 44 magnetic insulators of 3d metals HSE06 missed the measured gap by 0.7 eV on average.", "The remaining notes are on the crystal's structure and ground state.", "r²SCAN binds trivalent Yb too weakly, by about 0.6 eV for each Yb atom beyond its usual error, and divalent YbCl₂ by 0.4, in our tests against measurement. It also puts Yb's filled 4f levels too high, which narrows the gap of a compound of divalent Yb or closes it.", "Beside the open 4f shell of trivalent Ce, Eu or Yb, the gap in r²SCAN+U usually opens at the 4f levels, and was 4 to 8 times too narrow in our tests on five oxides.", "r²SCAN+U can choose the wrong magnetic order, or give one to a crystal that really has none."], "caution": "Some of these results are doubtful; see the notes after them.", "values": {"refractive_index_at_long_wavelengths": 2.64, "electronic_permittivity": 6.95, "refractive_index_at_589_nm": 3.09, "refractive_index_at_589_nm_by_polarisation": {"at 4° from c": 2.8, "along b": 3.22, "nearly perpendicular to the bc plane": 3.23}, "birefringence_at_long_wavelengths": 0.174, "birefringence_at_589_nm": 0.431, "abbe_number": null, "onset_of_direct_absorption_at_1_per_μm_eV": 2.48, "onset_above_band_gap_eV": 0.01, "onset_of_direct_absorption_at_10_per_μm_eV": 2.51, "direct_absorption_at_589_nm_per_μm": 0, "efficiency_of_an_ideal_solar_cell_0.5_μm_thick_by_direct_absorption_percent": 12.7}, "structure": {"cell": {"a": 9.208, "b": 5.219, "c": 5.392, "beta": 123.81}, "sites": [["Yb", "4i", 0.2515, 0, 0.775], ["Co", "2a", 0, 0, 0], ["Rh", "2d", 0, 0.5, 0.5], ["O", "4i", 0.241, 0, 0.3562], ["O", "8j", 0.0701, 0.2476, 0.8298]], "relaxed_in": "r²SCAN+U (U = 2.3 eV on Co)", "starting_structure": "a calculated one from the Alexandria database"}, "ground_state": {"method": "r²SCAN+U", "program": "dft", "energy_above_hull_meV_per_atom": 106, "magnetic_order": "antiferromagnetic"}, "notes_on_the_results": {"notes": ["The shift to HSE06's gap, of 2.27 eV, is probably set by d or f levels. It would then be false for the other transitions, and this spectrum far from the real one.", "Every transition is moved up by 2.27 eV, which makes the least direct gap 2.48 eV, as in HSE06. That is also its band gap, to within 0.02 eV.", "The transition across r²SCAN+U's least direct gap is forbidden or nearly so: its Kane energy 2|p|²/m is under 0.01 eV. No transition at that point up to 3.0 eV higher has a mean Kane energy of 1 eV. But absorption is strong just above that gap, so the transition across the least direct gap doesn't describe the edge.", "The polarisations' onsets lie close together: their spread, from where one reaches 1 per μm to where all do, is 0.01 eV.", "Up to 9 eV, the mean ε₂, smoothed by 0.1 eV, has peaks of 15 at 2.7 eV, 5.4 at 4.4 eV, 5.2 at 5.7 eV and 4.8 at 7.0 eV.", "The mean index rises by 1.7265 from 656 to 486 nm, for an Abbe number of 1.2, which doesn't count, since the crystal absorbs at or near those wavelengths.", "Sunlight (AM1.5G) offers 6.6 mA/cm² above the band gap of 2.47 eV, of which a film 500 nm thick on a mirror, with no reflection at its front, absorbs 6.4. With only the radiative loss of a perfect absorber with that gap, a film's efficiency would be 12.7%. That is as uncertain as the absorption near the edge.", "The shift exceeds the gap that it corrects, so the strength of the absorption near the edge is uncertain. Where that absorption is strong, the index is uncertain too, even at long wavelengths. In a magnet one shift for all transitions is crude, and those within an ion's own shell, which colour many such crystals, are missing. r²SCAN+U misplaces the f levels of Yb, so the transitions from or to them are unreliable.", "If this gap lies between the filled and the empty d levels of Co, HSE06 may overstate it, since in pyrite it sets such levels over 1 eV farther apart than GW does (Zhang and Jiang, 2021, Front. Chem. 9, 747972). The onsets would then be too high, and the index too low."]}, "run_times": {"this_property": ["HSE06 single point with band energies (40 atoms, 16 k-points, bands at 6 k-points, spin-polarised): 39 min on 32 vCPUs (AMD EPYC).", "r²SCAN+U single point with independent-particle optics, 2 runs (40 atoms, 96 k-points, spin-polarised): 12 min (1 k-point for the optics, 125 empty bands) and 55 min (182 empty bands, k·p interpolation between the k-points) on 32 vCPUs.", "r²SCAN+U single point with independent-particle optics, with its SCF unconverged, 2 runs (40 atoms, 96 k-points, 1 k-point for the optics, 125 empty bands, spin-polarised): 4.2 to 8.8 min each on 16 vCPUs.", "Together these used 60 vCPU-hours."]}}